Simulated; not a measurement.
{"formula": "Y2Mo3Ge4", "space_group": "Pnma", "property": "core-level shift in X-ray photoemission", "of": {"line": "Ge 3d", "reference": "germanium, in space group 227"}, "method": {"name": "r²SCAN without spin–orbit coupling, with a core electron lifted to the Fermi level on one atom in a supercell of 72 atoms, and the valence electrons relaxed (ΔSCF). Our own script subtracts the reference crystal's result", "program": "VASP 6.6.1, with our DFT code and pydefect 0.10.1 for a charged supercell's images", "known_error": "In our tests on 43 lines of metals it missed the measured shifts by 0.3 eV on average, and Pd's and Pt's in intermetallics were about 0.6 too high."}, "notes": ["The reference is counted from its valence band's top, so the shift is higher than it would be from its Fermi level, by up to its gap. The reference's hole is corrected for its periodic images, and that is subtracted with it.", "The sites of Ge are numbered as the structure lists them, and a value without a site is the mean over its atoms.", "A positive shift is a higher binding energy than the reference's. The initial-state part is from the level's depth in the ground state, and the screening part is positive where the hole is screened less well than in the reference. Satellites, vibrations and surfaces are left out.", "The level's depth is from the crystal's own cell, and the screening part from two runs of the supercell with the same settings, with the hole and without. There the hole's atom is a species of its own, and the others may have softer PAW files.", "The reference was calculated at its measured structure."], "caution": "The crystal's structure or ground state is in some doubt; see the notes after the results.", "values": {"binding_energy_from_the_fermi_level_eV": 28.72, "binding_energy_shift_eV": -0.64, "initial_state_part_eV": -0.39, "screening_part_eV": -0.25, "binding_energy_from_the_fermi_level_by_site_eV": {"Ge1": 28.77, "Ge2": 28.77, "Ge3": 28.66}, "binding_energy_shift_by_site_eV": {"Ge1": -0.59, "Ge2": -0.59, "Ge3": -0.7}, "initial_state_part_by_site_eV": {"Ge1": -0.31, "Ge2": -0.34, "Ge3": -0.46}, "screening_part_by_site_eV": {"Ge1": -0.28, "Ge2": -0.25, "Ge3": -0.24}, "counted_from": "the Fermi level", "reference_counted_from": "the valence band's top"}, "structure": {"cell": {"a": 6.896, "b": 13.11, "c": 7.056}, "sites": [["Y", "8d", 0.0087, 0.0927, 0.1698], ["Mo", "4c", 0.1667, 0.25, 0.5056], ["Mo", "8d", 0.1686, 0.6268, 0.3418], ["Ge", "4c", 0.0317, 0.25, 0.8656], ["Ge", "4c", 0.3109, 0.25, 0.1399], ["Ge", "8d", 0.1681, 0.0481, 0.5467]], "relaxed_in": "r²SCAN", "starting_structure": "a calculated one from the Materials Cloud three-dimensional crystals database, as copied in the data set Massive Atomic Diversity"}, "ground_state": {"method": "r²SCAN", "program": "our DFT code", "energy_above_hull_meV_per_atom": 0, "magnetic_order": "none"}, "notes_on_the_results": {"notes": ["The remaining notes are on the crystal's structure and ground state.", "Learned potentials relaxed some other structures of this formula and put them higher, and DFT didn't calculate them, so one may still be lower."]}, "run_times": {"this_property": ["Our DFT code, r²SCAN DFPT permittivity and Born charges with their ground state (2 atoms, 9×9×9 k-mesh, further k-points of its own for the field's response): 6 s on 4 vCPUs (AMD EPYC).", "pydefect, image-charge correction: 3 s on 4 vCPUs (AMD EPYC).", "Its runs, timed or not, include those on its reference."]}}